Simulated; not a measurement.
{"material": "amorphous SiO₂/largely crystalline HfO₂ with an oxide layer of 75% Y and 25% Lu", "family": "dipole layers between amorphous silica and largely crystalline hafnia", "design": {"dopant": "Y", "codopant": "Lu", "share": 25}, "added_cations_1e14_per_cm2": {"Lu": 1.81, "Y": 5.44}, "method": "Learned potentials made this structure. NEP89 quenched the two films, and PET-MAD relaxed them, and then, with every mass set to 25 u, melted the middle of the stack at 5000 K, held it at 3200 K for 4.5 ps, cooled it to 1400 K in 9 ps and then to 100 K, and relaxed it. r²SCAN at 500 eV (PAW, Γ point, dipole correction) then relaxed it for up to 12 steps, towards 0.12 eV/Å. Atoms tagged 0 stayed where the potentials put them, and those tagged 2 moved as one body. The undoped stacks' and crystalline oxides' values were calculated beforehand in the DFT code, with the same PAW files. A threshold shift is the vacuum step of a blank, which is the same stack with a layer of HfO₂, less this stack's.", "check_against_measurements": "This method missed its check: for six elements, differences between mean shifts were 0.32 V off, where 0.25 was allowed and predicting no change gives 0.44. That supports a large change's direction, and not its size. The other quantities are unchecked. No measured shift was compared for Lu. Measured with Y alone, in other stacks: −0.14 V for 0.1 nm of its oxide, and −0.22 V for 0.7 nm (Zheng et al., IEEE Transactions on Electron Devices, 2022).", "limits": "There is no silicon channel, gate metal or fixed charge, and the layer was put at the interface by hand. The potentials have no explicit long-range electrostatics. PET-MAD's energies favour large dipoles more than r²SCAN's do, so it probably exaggerates differences between layers. The slab's free faces can set its gap. The melt's height is fixed by an assumed volume for each oxide, which the added thickness mostly repeats.", "note": "This is one small glass. Its step scatters from glass to glass by 0.6 to 1.2 V, depending on the layer, so only the mean of many is a prediction. A state's shares are as the DFT code divides it among the atoms, and another division would give other shares.", "zero_of_the_shifts": "The blank only adds HfO₂ to HfO₂, which should shift nothing, yet its vacuum step lies 0.26 ± 0.05 V from that of the stack with no layer, for an unknown cause. So the zero of these shifts is unsure by about that much, and those from the blank were mostly more negative than the measured ones.", "threshold_shift_of_all_cells_V": {"mean": -0.288, "standard_error": 0.077, "cells": 128, "mean_from_the_stack_with_no_layer": -0.024}, "r2SCAN": {"vacuum_step_hafnia_less_silica_eV": -1.067, "slab_gap_eV": 4.178, "highest_filled_state_shares": {"O": 0.96, "Si": 0.0, "Hf": 0.04, "Y": 0.0, "Lu": 0.0}, "lowest_empty_state_shares": {"O": 0.44, "Si": 0.02, "Hf": 0.28, "Y": 0.27, "Lu": 0.0}, "threshold_shift_V": -0.272, "largest_force_left_eV_per_angstrom": 0.794, "dopants": {"Lu": {"effective_coordination_number": 6.64, "oxygen_bond_angstrom": 2.297, "share_of_its_oxygens_on_Si": 0.67, "share_of_its_oxygens_on_Hf": 0.5}, "Y": {"effective_coordination_number": 5.28, "oxygen_bond_angstrom": 2.282, "share_of_its_oxygens_on_Si": 0.56, "share_of_its_oxygens_on_Hf": 0.56}}, "Si_O_Si_bridges": 39, "oxygens_on_one_Si": 18, "O_O_bonds": 0}, "structure_from_the_learned_potentials": {"cell_angstrom": [10.5, 10.5, 30.0], "elements": "O Si O O O O Si O O O Si O O O Si O O Si O Si O Si O O O Si O Si Si O Si Si O O O O Si O O O O O Si O O O O O Si Si Si Si O O O O O O O O Si O O Si Si Si O O Si O Si O Hf O O O Hf Hf Hf O O O Hf Hf O O O Hf Hf O O Hf O O O O Hf O O Hf Hf Hf O O O O O O Hf O Hf O O O O O Hf O Hf Hf O Hf O Hf O O O O O O Hf O Hf O O O O O Hf Hf O O O O Y O O O O Y Lu O O Y O Y O O Y O O Lu Y O", "tags": "10101111011001011011101010001011110111000010000100101010010000010110110022222221112212211212111112211222112221112121212121212121221122121211121111111111111111111111", "positions_angstrom": [[6.648, 0.546, 13.681], [9.276, 6.598, 9.202], [4.782, 7.753, 10.664], [2.996, 5.014, 5.485], [6.99, 1.969, 11.521], [1.068, 9.985, 11.492], [8.349, 4.323, 14.467], [0.02, 10.353, 17.067], [1.563, 6.036, 7.216], [8.642, 6.272, 10.687], [10.28, 0.487, 11.763], [9.256, 2.443, 7.77], [2.486, 1.594, 9.21], [6.97, 7.608, 16.128], [8.118, 1.306, 7.659], [8.821, 0.144, 11.011], [3.928, 5.699, 12.318], [5.619, 5.34, 8.756], [3.764, 9.719, 11.919], [4.607, 9.375, 10.581], [8.6, 5.409, 13.253], [3.418, 9.474, 7.739], [2.772, 3.972, 13.689], [8.483, 7.932, 8.684], [1.771, 8.597, 13.554], [4.455, 5.193, 6.188], [5.246, 6.572, 5.826], [1.819, 4.564, 6.553], [5.427, 8.115, 16.176], [4.248, 5.209, 7.846], [2.282, 9.812, 12.585], [1.49, 2.634, 10.102], [1.248, 5.715, 12.337], [10.057, 8.429, 15.29], [0.328, 7.123, 9.149], [6.442, 6.551, 12.331], [8.955, 10.458, 17.445], [2.393, 3.648, 11.026], [0.644, 3.569, 9.057], [4.739, 2.2, 7.902], [10.146, 8.079, 6.775], [4.772, 8.794, 7.164], [8.073, 6.556, 12.187], [6.522, 4.073, 8.237], [7.016, 1.912, 6.625], [3.622, 9.763, 9.342], [6.17, 6.789, 8.284], [6.091, 10.082, 10.637], [5.922, 2.996, 7.146], [5.887, 7.631, 6.911], [7.322, 0.696, 10.57], [8.675, 8.676, 7.258], [9.957, 0.298, 13.37], [8.685, 10.321, 7.307], [0.39, 1.862, 11.066], [0.257, 4.085, 6.45], [2.465, 3.141, 7.074], [1.243, 2.986, 17.119], [2.119, 8.528, 7.592], [7.323, 1.287, 9.073], [10.026, 3.853, 7.903], [3.101, 0.407, 7.006], [5.366, 3.873, 5.886], [5.096, 6.369, 11.414], [0.922, 7.451, 7.655], [6.76, 2.065, 13.117], [5.369, 2.752, 13.549], [9.201, 5.213, 8.303], [2.471, 4.69, 12.304], [5.445, 5.236, 10.325], [3.167, 1.871, 7.754], [7.318, 8.254, 6.421], [9.679, 2.522, 22.985], [8.324, 9.526, 24.446], [3.073, 6.022, 24.455], [8.323, 6.021, 24.447], [9.692, 6.021, 22.978], [7.022, 4.269, 24.084], [9.691, 9.523, 22.977], [7.058, 6.896, 19.118], [4.268, 9.474, 20.853], [9.448, 9.626, 20.907], [1.777, 7.772, 24.085], [7.028, 7.772, 24.077], [8.388, 1.163, 18.388], [8.265, 0.786, 22.495], [5.874, 2.524, 24.513], [1.752, 4.111, 20.473], [8.698, 7.955, 20.112], [3.015, 4.264, 22.504], [7.07, 4.626, 15.483], [1.769, 0.774, 24.092], [2.853, 0.621, 16.306], [3.322, 7.567, 19.145], [6.9, 3.181, 19.989], [6.921, 9.162, 20.296], [1.912, 7.902, 20.507], [0.621, 2.522, 24.515], [5.544, 4.27, 22.7], [3.205, 9.701, 17.849], [5.179, 4.201, 19.976], [4.439, 6.022, 22.983], [0.296, 4.27, 22.702], [5.884, 6.027, 24.505], [9.15, 6.039, 20.85], [8.396, 4.114, 17.971], [3.028, 7.774, 22.501], [5.543, 0.776, 22.701], [4.427, 2.523, 22.992], [1.744, 6.038, 20.914], [3.07, 0.907, 20.453], [0.248, 7.787, 19.357], [5.885, 9.521, 24.507], [8.07, 0.347, 16.114], [5.554, 7.774, 22.689], [5.145, 2.044, 16.312], [7.022, 0.775, 24.084], [9.373, 2.478, 20.915], [4.439, 9.524, 22.985], [7.291, 5.936, 17.331], [3.065, 2.525, 24.473], [10.444, 4.501, 17.233], [8.266, 4.263, 22.496], [8.726, 4.142, 20.166], [0.632, 6.026, 24.509], [2.514, 0.508, 13.667], [3.073, 9.525, 24.457], [4.379, 2.522, 20.896], [0.295, 0.776, 22.702], [3.014, 0.786, 22.506], [3.156, 2.503, 17.215], [0.144, 4.341, 19.306], [1.77, 4.269, 24.091], [8.316, 2.524, 24.464], [1.98, 8.619, 16.733], [0.306, 7.773, 22.692], [3.86, 1.102, 18.603], [8.279, 7.774, 22.491], [0.038, 7.964, 17.298], [5.376, 7.952, 19.91], [9.228, 6.39, 17.292], [0.631, 9.519, 24.508], [3.214, 4.12, 19.04], [4.953, 6.056, 20.79], [7.132, 2.445, 16.966], [8.007, 2.864, 13.831], [4.566, 6.744, 15.874], [5.054, 8.641, 17.764], [3.575, 4.202, 16.284], [7.829, 0.747, 20.447], [1.149, 10.138, 15.211], [9.692, 4.296, 15.33], [8.765, 7.878, 12.807], [4.626, 4.636, 14.514], [1.178, 6.09, 16.984], [3.292, 5.959, 17.492], [5.654, 4.834, 18.107], [2.059, 9.871, 19.494], [8.238, 9.599, 14.299], [8.758, 8.972, 18.128], [5.091, 9.357, 15.243], [4.539, 0.791, 14.626], [0.253, 7.039, 13.639], [1.616, 2.153, 20.58]]}, "structure_after_r2SCAN": {"cell_angstrom": [10.5, 10.5, 30.0], "elements": "O Si O O O O Si O O O Si O O O Si O O Si O Si O Si O O O Si O Si Si O Si Si O O O O Si O O O O O Si O O O O O Si Si Si Si O O O O O O O O Si O O Si Si Si O O Si O Si O Hf O O O Hf Hf Hf O O O Hf Hf O O O Hf Hf O O Hf O O O O Hf O O Hf Hf Hf O O O O O O Hf O Hf O O O O O Hf O Hf Hf O Hf O Hf O O O O O O Hf O Hf O O O O O Hf Hf O O O O Y O O O O Y Lu O O Y O Y O O Y O O Lu Y O", "tags": "10101111011001011011101010001011110111000010000100101010010000010110110022222221112212211212111112211222112221112121212121212121221122121211121111111111111111111111", "positions_angstrom": [[6.417, 0.586, 13.596], [9.276, 6.598, 9.202], [4.674, 7.69, 10.637], [2.996, 5.014, 5.485], [7.357, 1.869, 11.55], [0.999, 9.824, 11.303], [8.226, 4.43, 14.232], [-0.151, 10.778, 16.777], [1.563, 6.036, 7.216], [8.582, 6.335, 10.629], [10.24, 0.355, 11.583], [9.256, 2.443, 7.77], [2.486, 1.594, 9.21], [6.912, 8.358, 15.761], [8.118, 1.306, 7.659], [8.835, -0.108, 10.806], [3.901, 5.575, 12.36], [5.619, 5.34, 8.756], [3.734, 9.651, 11.904], [4.59, 9.324, 10.573], [8.274, 4.99, 12.75], [3.418, 9.474, 7.739], [3.018, 3.471, 13.612], [8.483, 7.932, 8.684], [1.696, 8.602, 13.496], [4.455, 5.193, 6.188], [5.246, 6.572, 5.826], [1.819, 4.564, 6.553], [5.359, 8.759, 16.104], [4.248, 5.209, 7.846], [2.19, 9.72, 12.43], [1.449, 2.587, 10.082], [1.328, 5.458, 12.805], [9.929, 8.771, 15.106], [0.328, 7.123, 9.149], [6.359, 6.629, 12.29], [8.782, 10.892, 17.15], [2.292, 3.585, 11.065], [0.644, 3.569, 9.057], [4.739, 2.2, 7.902], [10.146, 8.079, 6.775], [4.772, 8.794, 7.164], [7.996, 6.46, 12.128], [6.522, 4.073, 8.237], [7.016, 1.912, 6.625], [3.622, 9.763, 9.342], [6.17, 6.789, 8.284], [6.073, 10.057, 10.639], [5.922, 2.996, 7.146], [5.887, 7.631, 6.911], [7.374, 0.6, 10.529], [8.675, 8.676, 7.258], [9.859, 0.303, 13.17], [8.685, 10.321, 7.307], [0.325, 1.747, 10.925], [0.257, 4.085, 6.45], [2.465, 3.141, 7.074], [0.981, 3.509, 16.846], [2.119, 8.528, 7.592], [7.323, 1.287, 9.073], [10.026, 3.853, 7.903], [3.101, 0.407, 7.006], [5.366, 3.873, 5.886], [5.016, 6.319, 11.418], [0.922, 7.451, 7.655], [6.82, 2.054, 13.067], [5.508, 2.948, 13.154], [9.201, 5.213, 8.303], [2.502, 4.446, 12.442], [5.39, 5.206, 10.316], [3.167, 1.871, 7.754], [7.318, 8.254, 6.421], [9.543, 3.06, 22.636], [8.188, 10.064, 24.096], [2.937, 6.56, 24.106], [8.187, 6.56, 24.098], [9.555, 6.559, 22.629], [6.886, 4.807, 23.735], [9.555, 10.061, 22.628], [6.86, 7.361, 18.773], [4.086, 10.002, 20.53], [9.326, 10.157, 20.562], [1.641, 8.31, 23.736], [6.892, 8.31, 23.728], [8.244, 1.64, 18.054], [8.129, 1.324, 22.146], [5.738, 3.062, 24.164], [1.604, 4.661, 20.162], [8.54, 8.477, 19.83], [2.879, 4.802, 22.155], [6.964, 4.953, 15.176], [1.633, 1.312, 23.743], [2.565, 1.212, 15.901], [3.262, 8.05, 18.805], [6.749, 3.693, 19.746], [6.792, 9.671, 20.03], [1.87, 8.467, 20.157], [0.485, 3.06, 24.166], [5.408, 4.808, 22.351], [3.155, 10.311, 17.358], [5.016, 4.704, 19.614], [4.303, 6.56, 22.634], [0.159, 4.808, 22.353], [5.747, 6.565, 24.156], [8.991, 6.565, 20.521], [8.207, 4.567, 17.617], [2.892, 8.312, 22.152], [5.407, 1.314, 22.352], [4.291, 3.062, 22.643], [1.676, 6.596, 20.557], [2.923, 1.44, 20.069], [0.158, 8.288, 19.088], [5.748, 10.059, 24.158], [7.866, 0.654, 15.845], [5.418, 8.312, 22.34], [4.921, 2.721, 15.799], [6.886, 1.313, 23.735], [9.248, 3.019, 20.561], [4.302, 10.062, 22.636], [7.042, 6.426, 17.012], [2.929, 3.063, 24.124], [10.188, 5.008, 16.976], [8.13, 4.801, 22.147], [8.546, 4.665, 19.86], [0.496, 6.564, 24.16], [2.288, 0.596, 13.295], [2.937, 10.063, 24.108], [4.222, 3.045, 20.535], [0.159, 1.314, 22.352], [2.878, 1.324, 22.157], [2.88, 3.076, 16.803], [-0.013, 4.934, 18.999], [1.634, 4.807, 23.742], [8.18, 3.062, 24.115], [1.851, 9.052, 16.512], [0.17, 8.311, 22.343], [3.687, 1.733, 18.183], [8.143, 8.312, 22.142], [-0.122, 8.464, 17.081], [5.236, 8.476, 19.632], [9.01, 6.877, 17.084], [0.495, 10.058, 24.159], [3.024, 4.714, 18.692], [4.823, 6.545, 20.455], [6.95, 2.798, 16.627], [7.919, 2.808, 14.122], [4.766, 7.227, 16.046], [5.088, 9.353, 17.655], [3.261, 4.827, 15.926], [7.691, 1.276, 20.119], [0.917, 10.457, 14.882], [9.569, 4.802, 14.996], [8.743, 7.573, 13.019], [4.76, 4.64, 14.444], [0.891, 6.588, 16.31], [2.988, 6.539, 17.147], [5.564, 5.136, 17.735], [2.007, 10.406, 19.051], [8.065, 9.574, 14.196], [8.603, 9.436, 17.887], [4.572, 9.913, 15.339], [4.182, 1.297, 14.182], [0.327, 6.91, 14.024], [1.482, 2.693, 20.224]]}, "run_times": ["melt and quench of 2 cells with the learned potential PET-MAD, 64 runs (164 atoms): 2,551 to 5,134 s each on 4 vCPUs (AMD EPYC, Intel Xeon).", "r²SCAN relaxation, 128 runs (164 atoms): 140 to 786 s each on 16 vCPUs (AMD EPYC, Intel Xeon).", "HSE06 single point, 4 runs (164 atoms): 558 to 772 s each on 16 vCPUs (AMD EPYC)."]}